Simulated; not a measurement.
{"formula": "CeTb2N3", "space_group": "P-3m1", "property": "band gap", "method": {"name": "HSE06, without phonons or spin–orbit coupling", "program": "our DFT code", "known_error": "In our tests HSE06 left no gap in two magnets that are measured to have one of about 1 eV or more."}, "notes": ["The calculation keeps the crystal's symmetry, so it could miss a gap that needs orbitals or charges to order, or atoms to pair.", "The remaining notes are on the crystal's structure and ground state.", "Tb is calculated as trivalent, with its 4f electrons held in the core, so their moment and levels are left out. Its PAW file is pslibrary's, regenerated with an added f projector that was set by agreement with VASP.", "r²SCAN leaves the 4f electron of trivalent Ce at the Fermi level, which can make an insulator a metal. A partly filled 4f shell has several states in r²SCAN, and a calculation can end in one that is up to 0.1 eV per atom above the lowest.", "r²SCAN can give a metal moments that are too large, or that the real one lacks, and can choose the wrong order."], "caution": "The crystal's structure or ground state is in some doubt; see the notes after the results.", "values": {"band_gap_eV": 0.0, "sizes_of_the_largest_moments_within_atomic_spheres_μB": {"Ce": 0.81}}, "structure": {"cell": {"a": 3.514, "c": 8.625}, "sites": [["Ce", "1a", 0, 0, 0], ["Tb", "2d", "1/3", "2/3", 0.3382], ["N", "1b", 0, 0, 0.5], ["N", "2d", "1/3", "2/3", 0.8312]], "relaxed_in": "r²SCAN", "starting_structure": "a calculated one from the Alexandria database"}, "ground_state": {"method": "r²SCAN", "program": "our DFT code", "energy_above_hull_meV_per_atom": 6, "band_gap_eV": 0.0, "magnetic_order_without_the_4f_moments_of_Tb": "antiferromagnetic", "kind_of_order_is_decided_in_this_method": false}, "notes_on_the_results": {"notes": ["The remaining notes are on the crystal's structure and ground state.", "The magnetic order is undecided, since the lowest states are too close to rank with confidence."]}, "run_times": {"this_property": ["Our DFT code, HSE06 single point with band energies (12 atoms, 144 k-points, bands at 6 k-points, spin-polarised): 28 min on 16 vCPUs (Intel Xeon).", "Our DFT code, HSE06 single point with band energies (12 atoms, 144 k-points, bands at 6 k-points, spin-polarised): 10 min on 32 vCPUs (Intel Xeon).", "Our DFT code, PBEsol+U single point, 2 runs (12 atoms, 16 k-points, spin-polarised): 15 to 44 s each on 4 vCPUs (Intel Xeon).", "Our DFT code, PBEsol+U search for the lowest filling of the orbitals (12 atoms, 16 k-points, spin-polarised, light settings): 92 s on 4 vCPUs (Intel Xeon).", "Together these used 13 vCPU-hours."]}}